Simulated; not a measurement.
{"step": "H in the O vacancy → the vacancy + H on a nearby anion, in a cell of charge +1", "site": "a vacancy of O", "place": "5.1 Å into the amorphous Al₂O₃ from interface 1, amorphous InGaZnO₄ under amorphous Al₂O₃", "stack": "amorphous Al₂O₃ on amorphous InGaZnO₄", "series": ["the reactions of one O vacancy (at O79, a vacancy of O) in a stack of amorphous Al₂O₃ on amorphous InGaZnO₄, by the reagent", "the step H in the O vacancy → the vacancy + H on a nearby anion, in a cell of charge +1, at the O vacancy of amorphous Al₂O₃ in a stack of amorphous Al₂O₃ on amorphous InGaZnO₄, by its depth at interface 1, amorphous InGaZnO₄ under amorphous Al₂O₃", "H in the O vacancy → the vacancy + H on a nearby anion, in a cell of charge +1, at the vacancy that O79 leaves in a stack of amorphous Al₂O₃ on amorphous InGa₃Zn₂O₈, and in stacks made from the same glass, by the channel's share of In among In and Ga"], "model": "The clean cell has 270 atoms and is 11.0 × 11.0 Å in the plane. It repeats 14 Å of amorphous InGaZnO₄ and 11 Å of amorphous Al₂O₃, with no vacuum. The periodic stack has 14 Å of amorphous InGaZnO₄ and 11 Å of amorphous Al₂O₃, with two abrupt interfaces and no hydrogen. Both glasses were melted and quenched together, with walls to keep their cations from mixing, on the learned potential NEP89, and then annealed on the learned potential PET-MAD, while a restraint kept the layers from polarising along the normal. This one was chosen from 8 that r²SCAN relaxed, by their energies, gaps, built-in fields and odd coordinations. r²SCAN aged it by keeping whichever of 630 local disturbances lowered it, and relaxed its atoms and its period at a fixed area. The disorder of so small a cell leaves a built-in field of about 0.4 V/nm in the amorphous InGaZnO₄, in r²SCAN. It is one model of many possible local structures.", "method": "Plane-wave PAW DFT in our DFT code, with waves that fade out about a cutoff of 510 eV and end at 561, the one k-point (¼, ¼, ¼) and 0.01 eV of Gaussian smearing. A model of springs sketched routes for this step, with its possible partners and the sides from which they meet. A learned potential followed those, and proposed 4 routes. The meta-GGA r²SCAN took a single point at each one's top, and relaxed the ends of the lowest 3, with all atoms free in a fixed lattice. It ran a climbing-image nudged elastic band of five inner images on 2 of them, and the one with about the lowest top is given, with a preference for the named bonds and for low ends. The screened hybrid HSE06 then relaxed that route's ends and band again. The values in the double range-separated hybrid HISS are single points on HSE06's structures. A charge's periodic images are removed by this study's own solution of Komsa and Pasquarello's model for layered dielectrics. A band edge is the bulk's in the same functional, lined up by the potential in its layer. Every functional's start, top and end were solved with a search for lower electronic states. This is one step at one site of one model, and another mechanism can be lower. The energies have no vibrations, tunnelling or temperature.", "known_errors": "Against 10 measured activation energies of H₂'s reaction with dangling bonds and of the H's loss, with zero-point terms, HSE06 was 0.35 eV off on average (16% of their size). That missed our marks, but beat predicting no change between like cases. The others' mean misses were: HISS 0.36 eV (17%), r²SCAN 0.39 eV (18%). At the Si and Ge of a channel, its barriers counted from H₂ in the gas were on average 0.33 eV too low (21%), and its energies to free an H atom 0.48 eV too high (18%). Some of the measured barriers count from H₂ dissolved in the oxide, which could move that first error by 0.1 eV (6%) either way. Those are all in Si, SiGe, SiC or SiO₂, and no other material's, passivant's or step's energy was checked. In 162 cases drawn at random, a wider search from another seed found a top over 0.1 eV lower in r²SCAN for 11, by up to 1.05 eV (65% of its barrier). In 124 cases, VASP's r²SCAN barrier on the same structures differed by 0.01 eV on average (0.9%).", "notes": ["The two paths differ in whether Al154–Al156 changes, so some of the functionals' spread may come from that."], "conventions": "The reaction energy is the end's less the start's. Each is this route's own local minimum, with the reactants or the products side by side, and their lowest form can lie well under it. Atoms keep their numbers in the clean stack, but for added ones and the site's own H, which follow those, and z runs across the layers. Each near atom is given in one periodic image, so a bond may cross the cell's edge. An IAO charge is an atom's charge in our DFT code's intrinsic atomic orbitals. This thin cell's gap is wider than the bulk's, so it can hold a carrier on atoms that it would leave in a thick layer.", "bonds_in_HSE06": {"broken": ["Al154–H271", "Al156–O210", "Al156–H271", "Al162–O239"], "formed": ["Al154–Al156", "O210–H271"]}, "barrier_eV": {"HSE06": 2.34, "HISS": 2.58, "r²SCAN": 2.39}, "reverse_barrier_eV": {"HSE06": 0.69, "HISS": 0.72, "r²SCAN": 0.6}, "reaction_energy_eV": {"HSE06": 1.65, "HISS": 1.87, "r²SCAN": 1.8}, "agreement_of_the_functionals": {"spread_of_the_barrier": "0.24 eV, or 10% of HSE06's barrier", "all_give_the_reaction_energy_one_sign": true}, "paths": {"HSE06": {"distance_along_it_angstrom": [0.0, 1.63, 2.79, 3.69, 4.78, 5.66, 6.87], "uncorrected_energy_eV": [0.0, 2.36, 2.18, 2.13, 1.99, 1.86, 1.68], "lengths_angstrom": {"Al154–Al156": [3.17, 3.06, 2.94, 2.89, 2.86, 2.88, 2.83], "Al154–H271": [1.63, 1.9, 2.39, 2.87, 3.79, 4.13, 3.88], "Al156–O210": [1.89, 2.18, 2.58, 2.81, 2.79, 2.61, 2.34], "Al156–H271": [1.93, 1.9, 2.3, 2.24, 2.49, 2.72, 2.24], "Al162–O239": [2.21, 2.64, 2.52, 2.08, 2.07, 2.55, 3.05], "O210–H271": [2.53, 1.18, 0.97, 0.96, 0.96, 0.97, 0.99]}}, "r²SCAN": {"distance_along_it_angstrom": [0.0, 0.89, 1.82, 3.01, 4.43, 5.54, 6.74], "uncorrected_energy_eV": [0.0, 0.6, 2.41, 2.29, 2.12, 1.98, 1.82], "lengths_angstrom": {"Al154–H271": [1.63, 1.59, 1.93, 2.42, 3.5, 4.14, 3.89], "Al156–O210": [1.9, 2.01, 2.22, 2.63, 2.84, 2.66, 2.41], "Al156–H271": [1.92, 1.82, 1.92, 2.31, 2.35, 2.74, 2.28], "Al162–O239": [2.25, 2.61, 2.68, 2.48, 2.06, 2.43, 3.06], "O210–H271": [2.52, 2.08, 1.15, 0.98, 0.97, 0.97, 0.99]}}}, "hydrogen's_vibrations_in_r²SCAN": {"moving_atoms_with_all_others_held": ["H271"], "harmonic_modes_per_cm": {"start": [889, 1077, 1832], "top": ["509i", 1279, 1457], "end": [836, 1222, 3100]}, "zero_point_energy_to_add_eV": {"barrier": {"H": -0.066, "D": -0.047}, "reverse_barrier": {"H": -0.15, "D": -0.106}, "reaction_energy": {"H": 0.084, "D": 0.06}}}, "rates": {"about": "Estimates as (kT/h) exp(−barrier/kT), with any zero-point term above, and with no entropy or tunnelling. They are for atoms that already lie as at that end, so the supply of a reactant isn't in them. A barrier under 0.15 eV has none, nor has a path with no top between its ends, or an end that is held or that lies over a dip. The isotope ratio is from the harmonic partition functions of the modes above. An error of 0.1 eV is a factor of 18 at 125 °C, and of 6 at 400 °C.", "forward at 125 °C": {"log10_per_second": {"HSE06": -15.9, "HISS": -18.9, "r²SCAN": -16.5}, "spread_in_decades": 3.0, "rate_over_that_with_D_for_every_moving_H": 1.9}, "forward at 400 °C": {"log10_per_second": {"HSE06": -3.9, "HISS": -5.7, "r²SCAN": -4.3}, "spread_in_decades": 1.8, "rate_over_that_with_D_for_every_moving_H": 1.6}, "reverse at 125 °C": {"log10_per_second": {"HSE06": 6.1, "HISS": 5.7, "r²SCAN": 7.2}, "spread_in_decades": 1.5, "rate_over_that_with_D_for_every_moving_H": 3.8}, "reverse at 400 °C": {"log10_per_second": {"HSE06": 9.1, "HISS": 8.9, "r²SCAN": 9.8}, "spread_in_decades": 0.9, "rate_over_that_with_D_for_every_moving_H": 2.3}}, "electrons_in_HSE06": {"gap of amorphous InGaZnO₄, eV": 2.62, "start": {"iao_charges": {"H271": -0.27, "Al154": 1.26, "Al161": 1.37, "Al156": 1.27, "Al174": 1.33, "O210": -0.9}}, "top": {"iao_charges": {"H271": 0.2, "Al154": 0.91, "Al161": 1.35, "Al156": 1.16, "Al174": 1.27, "O210": -0.8}, "localised orbitals over the valence edge of amorphous InGaZnO₄": [{"eV": 1.68, "spin": "both", "filling": 1.0, "largest_shares": {"H271": 0.23, "Al154": 0.19, "O210": 0.13, "Al156": 0.07}}]}, "end": {"iao_charges": {"H271": 0.39, "Al154": 0.88, "Al161": 1.31, "Al156": 1.06, "Al174": 1.26, "O210": -0.76}, "localised orbitals over the valence edge of amorphous InGaZnO₄": [{"eV": 1.84, "spin": "both", "filling": 1.0, "largest_shares": {"Al154": 0.31, "Al156": 0.18, "O71": 0.07, "O196": 0.06}}]}}, "ends_in_HSE06": {"start": [{"atom": "H271", "bonds_angstrom": {"Al154": 1.634, "Al156": 1.933}, "bond_angles_degrees": [125.2]}, {"atom": "Al154", "bonds_angstrom": {"H271": 1.634, "O205": 1.74, "O215": 1.749, "O71": 1.824}, "bond_angles_degrees": [87.6, 102.3, 103.0, 110.7, 121.4, 133.8]}, {"atom": "Al161", "bonds_angstrom": {"O217": 1.784, "O255": 1.796, "O244": 1.806, "O71": 1.86}, "bond_angles_degrees": [100.1, 101.6, 106.5, 107.1, 118.1, 122.2]}, {"atom": "Al156", "bonds_angstrom": {"O212": 1.796, "O239": 1.841, "O228": 1.847, "O196": 1.849, "O210": 1.889, "H271": 1.933}}, {"atom": "Al174", "bonds_angstrom": {"O196": 1.74, "O270": 1.777, "O217": 1.791, "O98": 1.822}, "bond_angles_degrees": [87.4, 105.1, 108.4, 111.3, 115.5, 122.9]}, {"atom": "O210", "bonds_angstrom": {"Al182": 1.754, "Al171": 1.806, "Al156": 1.889}, "bond_angles_degrees": [97.8, 122.5, 139.6]}], "end": [{"atom": "H271", "bonds_angstrom": {"O210": 0.989}}, {"atom": "Al154", "bonds_angstrom": {"O205": 1.794, "O215": 1.825, "O71": 1.872, "Al156": 2.833}, "bond_angles_degrees": [83.9, 92.8, 103.4, 109.7, 121.1, 143.1]}, {"atom": "Al161", "bonds_angstrom": {"O217": 1.785, "O244": 1.83, "O255": 1.832, "O71": 1.851}, "bond_angles_degrees": [97.8, 101.1, 103.2, 106.5, 121.8, 123.8]}, {"atom": "Al156", "bonds_angstrom": {"O212": 1.772, "O196": 1.854, "O239": 1.889, "O228": 1.903, "Al154": 2.833}}, {"atom": "Al174", "bonds_angstrom": {"O196": 1.737, "O217": 1.793, "O270": 1.811, "O98": 1.826}, "bond_angles_degrees": [85.8, 102.0, 108.9, 113.9, 117.0, 121.2]}, {"atom": "O210", "bonds_angstrom": {"H271": 0.989, "Al182": 1.805, "Al171": 1.891}, "bond_angles_degrees": [102.9, 110.4, 131.6]}]}, "near_atoms_in_HSE06_angstrom": {"start": {"H271": [-0.62, -0.22, 1.31], "O210": [1.0, 0.2, -0.59], "Al156": [1.3, 0.0, 1.26], "Al154": [-1.47, -1.26, 0.38], "O98": [-1.61, 1.39, -0.45], "O196": [0.71, 1.74, 1.45], "O205": [-0.23, -2.23, -0.36], "Al174": [-1.01, 1.86, 1.21], "Al171": [1.47, -1.48, -1.09], "Al182": [0.44, 1.4, -1.74], "O228": [2.17, -1.51, 0.67], "O62": [-0.76, 0.48, -2.7], "O215": [-2.61, -1.05, -0.93], "Al192": [-2.37, 0.52, -1.87], "O239": [3.01, 0.64, 1.53], "O134": [1.14, -1.32, -2.9], "O212": [1.3, -0.43, 3.01], "O71": [-2.32, -1.79, 1.9], "O217": [-2.2, 1.29, 2.42], "Al189": [2.45, 2.41, 1.5], "O113": [1.95, 2.19, -2.32], "Al161": [-2.29, -0.37, 3.09], "Al183": [-0.31, -3.97, -0.08], "O82": [3.48, -0.88, -1.94], "Al176": [3.96, -0.86, 0.9], "O244": [-1.11, -0.27, 4.45], "Al162": [2.7, 0.7, 3.72]}, "top, those over 0.1 Å from the start": {"H271": [0.0, 0.0, 0.0], "O210": [0.91, 0.21, -0.72], "Al156": [1.28, -0.05, 1.4], "Al154": [-1.37, -1.25, 0.43], "O205": [-0.24, -2.3, -0.46], "Al182": [0.41, 1.46, -1.9], "O239": [2.95, 0.62, 1.3], "O212": [1.43, -0.44, 3.12], "Al162": [2.76, 0.67, 3.93]}, "end, those over 0.1 Å from the start": {"H271": [1.98, 0.57, -0.53], "O210": [1.11, 0.25, -0.89], "Al156": [1.13, -0.11, 1.43], "Al154": [-1.31, -1.22, 0.49], "O98": [-1.56, 1.39, -0.55], "O205": [-0.23, -2.28, -0.48], "Al174": [-1.04, 1.75, 1.16], "Al171": [1.41, -1.6, -1.13], "Al182": [0.38, 1.5, -1.96], "O228": [2.04, -1.58, 0.64], "O215": [-2.55, -1.1, -0.84], "Al192": [-2.34, 0.38, -1.85], "O239": [2.8, 0.63, 0.96], "O134": [1.15, -1.42, -2.96], "O212": [1.53, -0.44, 3.12], "O71": [-2.29, -1.9, 1.94], "Al189": [2.44, 2.31, 1.44], "Al176": [3.89, -0.81, 0.79], "Al162": [2.83, 0.64, 4.0]}}, "other_routes_in_r²SCAN": ["Its end relaxed to the start's bonds, or most of the way.", "Its top lies 0.00 eV over the given one's."], "run_times": ["r²SCAN relaxation in our DFT code (270 atoms): 71 s on 16 vCPUs (AMD EPYC).", "r²SCAN single point with a search for lower states in our DFT code, 4 runs (270 atoms): 133 to 179 s each on 16 vCPUs (AMD EPYC, Intel Xeon).", "sketches of the reaction's routes from a model of springs: 3 s on 2 vCPUs (AMD EPYC).", "searches for saddles and their ends with a learned potential, and not DFT (270 atoms): 46 s on one shared H100.", "r²SCAN single point in our DFT code, 4 runs (270 atoms): 37 to 57 s each on 16 vCPUs (AMD EPYC).", "r²SCAN relaxation of a reaction's end in our DFT code, 6 runs (270 atoms): 76 to 192 s each on 16 vCPUs (AMD EPYC).", "r²SCAN elastic band in our DFT code, 2 runs (270 atoms): 738 to 912 s each on 16 vCPUs (AMD EPYC).", "HSE06 relaxation in our DFT code (270 atoms): 19 s on one H200.", "HSE06 single point with a search for lower states in our DFT code, 3 runs (270 atoms): 35 to 42 s each on one H200.", "HSE06 relaxation of a reaction's end in our DFT code (270 atoms): 16 s on one H200.", "HSE06 relaxation of a reaction's end in our DFT code (270 atoms): 22 s on one H100.", "HSE06 elastic band in our DFT code (270 atoms): 106 s on one H200.", "HSE06 single point with a search for lower states in our DFT code (270 atoms): 41 s on one H100.", "HISS single point with a search for lower states in our DFT code, 3 runs (270 atoms): 60 to 64 s each on one H200.", "HISS single point with a search for lower states in our DFT code (270 atoms): 63 s on one H100.", "r²SCAN displacements of hydrogen in our DFT code, 3 runs (270 atoms): 137 to 200 s each on 16 vCPUs (AMD EPYC)."]}